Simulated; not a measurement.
{"formula": "SrCaSb2As2", "space_group": "Pm", "property": "Mössbauer parameters", "of": {"nucleus": "121Sb"}, "method": {"name": "r²SCAN+rVV10", "program": "dft", "known_error": "In our tests its isomer shifts missed 16 measured ones by 0.5 mm/s on average, and its quadrupole couplings missed 83 measured ones of various elements, three of them Sb's, by 10% in the median."}, "notes": ["The parameters are for atoms at rest. Velocities are for the γ ray of 37.13 keV. The coupling is eQVzz, for the ground level's tabulated quadrupole moment Q of −543 mb (Stone, IAEA, INDC(NDS)-0833, 2021). A site's number counts its element's sites in the structure's order.", "The isomer shift is against InSb, from the density at the nucleus by a straight line that is fitted to the measured shifts of 16 sites. In our tests that line put InSb itself at +0.47 mm/s, and not at zero. How well it ranks similar crystals hasn't been tested.", "Spin–orbit coupling is left out, which can move the gradients at and beside Sb. In our tests it moved some heavy elements' by next to nothing, and Bi's in Bi₂Se₃ by over half."], "values": {"sites": {"Sb1": {"isomer_shift_mm_per_s": -1.28, "quadrupole_coupling_mm_per_s": 16.81, "Vzz_1e21_V_per_m2": -38.3, "asymmetry": 0.15, "Vzz_axis": "at 87° to its shortest bond (to Sb)"}, "Sb2": {"isomer_shift_mm_per_s": -1.29, "quadrupole_coupling_mm_per_s": 15.87, "Vzz_1e21_V_per_m2": -36.2, "asymmetry": 0.17, "Vzz_axis": "at 86° to its shortest bond (to Sb)"}}, "mean_isomer_shift_mm_per_s": -1.28}, "structure": {"cell": {"a": 4.391, "b": 4.234, "c": 8.996, "beta": 102.86}, "sites": [["Sr", "1a", 0, 0, 0], ["Ca", "1b", 0.1766, 0.5, 0.3923], ["Sb", "1a", 0.3685, 0, 0.7016], ["Sb", "1b", 0.7999, 0.5, 0.6718], ["As", "1a", 0.6284, 0, 0.2881], ["As", "1b", 0.5605, 0.5, 0.129]], "relaxed_in": "r²SCAN+rVV10", "starting_structure": "a calculated one from the Open Quantum Materials Database"}, "ground_state": {"method": "r²SCAN+rVV10", "program": "dft", "energy_above_hull_meV_per_atom": 31, "magnetic_order": "none"}, "notes_on_the_results": {"notes": ["By Löwdin's projections, Sb1's valence shell holds 1.66 s and 3.43 p electrons, of which the p orbital along the axis of Vzz holds 1.45 electrons, and the two across it 0.99 each on average; Sb2's valence shell holds 1.66 s and 3.43 p electrons, of which the p orbital along the axis of Vzz holds 1.44 electrons, and the two across it 1.00 each on average. These counts move charge from anions to cations, so they compare only between sites with like neighbours, and to about 0.03 electron. In our tests such counts followed large changes of a gradient, but not always those of about 10%. In a few test crystals an s electron was worth about −19 mm/s of shift, and a p electron +1."]}, "run_times": {"this_property": ["r²SCAN+rVV10 single point with electric field gradients, 2 runs (6 atoms): 17 s (1,152 k-points) and 39 s (2,376 k-points) on 16 vCPUs (AMD EPYC).", "r²SCAN+rVV10 single point (6 atoms, 600 k-points): 18 s on 16 vCPUs (AMD EPYC).", "Together these used 20 vCPU-minutes."]}}